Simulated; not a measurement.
{"material": "amorphous SiO₂/largely crystalline HfO₂ with an oxide layer of 50% Gd and 50% P", "family": "dipole layers between amorphous silica and largely crystalline hafnia", "design": {"dopant": "P", "codopant": "Gd", "share": 50}, "added_cations_1e14_per_cm2": {"Gd": 3.63, "P": 3.63}, "method": "Learned potentials made this structure. NEP89 quenched the two films, and PET-MAD relaxed them, and then, with every mass set to 25 u, melted the middle of the stack at 5000 K, held it at 3200 K for 4.5 ps, cooled it to 1400 K in 9 ps and then to 100 K, and relaxed it. r²SCAN in VASP at 420 eV (PAW, Γ point, dipole correction) then relaxed it for up to 12 steps, towards 0.12 eV/Å. Atoms tagged 0 stayed where the potentials put them, and those tagged 2 moved as one body. A threshold shift is the vacuum step of a blank, which is the same stack with a layer of HfO₂, less this stack's. The learned potential is poor for open 4f shells, so it melted Y in place of Gd, and only the DFT relaxation tells the two apart. There Gd is trivalent, with its 4f electrons held in the core, so their levels are left out of the gap. In trials with P alone, no chain of bonds joined the silica to the hafnia in 3 of 16 cells. The shift of such a cell is that of two separate faces with the oxide between them, and not of a bonded gate stack. Our DFT code has no PAW file of Eu, Gd or Yb with 4f in the core, so VASP calculated these cells. The undoped ones are our DFT code's.", "check_against_measurements": "This method missed its check: for six elements, differences between mean shifts were 0.32 V off, where 0.25 was allowed and predicting no change gives 0.44. That supports a large change's direction, and not its size. The other quantities are unchecked. Measured with Gd alone, in other stacks: about −0.35 V from a cap of unknown dose, though +0.11 V without the gate's silicon overlayer (Caraveo-Frescas et al., Applied Physics Letters, 2012). No measured shift was compared for P.", "limits": "There is no silicon channel, gate metal or fixed charge, and the layer was put at the interface by hand. The potentials have no explicit long-range electrostatics. PET-MAD's energies favour large dipoles more than r²SCAN's do, so it probably exaggerates differences between layers. The slab's free faces can set its gap. The melt's height is fixed by an assumed volume for each oxide, which the added thickness mostly repeats.", "note": "This is one small glass. Its step scatters from glass to glass by 0.6 to 1.2 V, depending on the layer, so only the mean of many is a prediction. A state's shares are of its weight inside VASP's PAW spheres, and another division would give other shares.", "zero_of_the_shifts": "The blank only adds HfO₂ to HfO₂, which should shift nothing, yet its vacuum step lies 0.26 ± 0.05 V from that of the stack with no layer, for an unknown cause. So the zero of these shifts is unsure by about that much, and those from the blank were mostly more negative than the measured ones.", "threshold_shift_of_all_cells_V": {"mean": -0.364, "standard_error": 0.089, "cells": 127, "mean_from_the_stack_with_no_layer": -0.092}, "r2SCAN": {"vacuum_step_hafnia_less_silica_eV": -1.302, "slab_gap_eV": 4.349, "highest_filled_state_shares": {"Si": 0.0, "O": 0.93, "Hf": 0.03, "Gd": 0.03, "P": 0.0}, "lowest_empty_state_shares": {"Si": 0.0, "O": 0.15, "Hf": 0.85, "Gd": 0.0, "P": 0.0}, "threshold_shift_V": 0.054, "largest_force_left_eV_per_angstrom": 0.831, "dopants": {"Gd": {"effective_coordination_number": 5.69, "oxygen_bond_angstrom": 2.331, "share_of_its_oxygens_on_Si": 0.21, "share_of_its_oxygens_on_Hf": 0.53}, "P": {"effective_coordination_number": 3.94, "oxygen_bond_angstrom": 1.541, "share_of_its_oxygens_on_Si": 0.06, "share_of_its_oxygens_on_Hf": 0.62}}, "Si_O_Si_bridges": 45, "oxygens_on_one_Si": 6, "O_O_bonds": 0}, "structure_from_the_learned_potentials": {"cell_angstrom": [10.5, 10.5, 30.0], "elements": "Si O O O O O O Si O Si O O Si O Si Si O O O O O O O Si O Si Si Si O Si O O Si O Si O O O Si Si O O O O O O Si Si O O O O O O Si Si O O O O O Si Si O O O O Si O Si O Si Hf O O Hf O O Hf Hf Hf O O Hf O O Hf O O O O O O Hf Hf O O Hf O O O O O O O O Hf O O Hf O O Hf Hf O O Hf O O O O O O Hf O Hf O O O Hf O O O Hf Hf Hf Hf O O O O O Hf Hf Gd O O O Gd O Gd O O O O O O P O P P Gd O O P O O O", "tags": "111010101010111010011001010101100011111010010110000111001101001101000001211112221112221121212212111211121112221221221211222121111212212121212222111111111111111111111111", "positions_angstrom": [[6.846, 4.472, 12.056], [3.248, 9.836, 11.15], [9.193, 6.672, 14.537], [4.388, 4.452, 6.301], [1.736, 8.634, 9.405], [7.135, 4.186, 6.234], [2.527, 1.5, 12.568], [8.097, 5.47, 6.609], [6.446, 2.945, 12.358], [2.338, 1.19, 6.045], [6.4, 1.604, 9.994], [5.652, 2.505, 7.678], [6.127, 7.946, 9.781], [7.258, 6.798, 9.874], [10.3, 2.818, 13.755], [0.326, 8.301, 8.67], [8.895, 8.96, 12.016], [5.387, 7.601, 8.278], [7.51, 8.94, 7.212], [9.104, 0.654, 10.321], [10.445, 4.43, 13.619], [2.685, 3.723, 8.013], [7.8, 0.941, 7.802], [10.482, 1.447, 10.787], [9.202, 10.196, 5.656], [6.3, 1.548, 11.615], [0.176, 9.542, 5.988], [9.323, 5.617, 13.375], [9.549, 5.746, 5.908], [3.402, 0.956, 11.345], [9.697, 6.362, 11.954], [5.148, 8.707, 6.017], [6.307, 1.23, 8.45], [0.181, 9.492, 7.602], [1.773, 9.296, 10.872], [5.581, 5.458, 12.088], [9.754, 8.073, 9.843], [5.101, 7.767, 10.994], [7.326, 5.298, 9.308], [5.132, 10.328, 6.273], [9.943, 3.349, 17.384], [1.743, 5.409, 6.073], [5.978, 4.854, 8.515], [0.801, 2.383, 9.677], [0.517, 6.892, 7.88], [3.307, 1.803, 9.917], [5.212, 7.038, 12.484], [0.481, 6.482, 6.306], [0.49, 7.967, 5.52], [2.345, 2.781, 5.588], [3.814, 0.568, 5.728], [7.028, 9.334, 10.037], [1.003, 8.249, 11.866], [10.112, 2.188, 12.24], [2.765, 4.144, 6.443], [6.256, 7.944, 6.948], [7.58, 4.372, 10.591], [6.397, 7.618, 13.396], [8.501, 5.274, 8.185], [4.865, 1.005, 11.989], [6.557, 0.323, 5.61], [7.849, 10.387, 6.541], [8.117, 10.052, 11.054], [7.346, 0.451, 12.164], [1.267, 0.123, 5.416], [0.923, 0.159, 10.975], [5.297, 0.058, 7.899], [2.272, 2.344, 8.758], [1.971, 1.234, 7.629], [5.749, 4.013, 7.124], [7.004, 6.656, 6.329], [9.962, 7.856, 11.46], [10.008, 2.248, 24.149], [3.916, 7.988, 16.737], [7.13, 5.616, 18.878], [0.693, 5.927, 20.426], [10.19, 0.223, 19.711], [3.61, 3.997, 24.576], [2.168, 7.496, 23.054], [4.758, 5.746, 24.142], [2.814, 1.491, 14.559], [9.38, 2.538, 19.958], [4.6, 3.867, 20.15], [10.006, 5.748, 24.158], [6.008, 5.746, 22.557], [6.05, 0.495, 24.523], [0.758, 2.093, 20.482], [3.914, 3.208, 14.464], [8.858, 7.499, 24.584], [4.837, 0.471, 20.252], [8.862, 0.504, 24.584], [2.229, 9.191, 18.935], [8.859, 3.996, 24.579], [4.757, 9.243, 24.148], [0.84, 9.216, 20.423], [0.758, 9.241, 22.572], [2.667, 4.844, 16.036], [8.371, 3.933, 18.967], [7.661, 7.246, 17.003], [0.801, 3.999, 24.522], [7.183, 7.407, 20.788], [1.963, 5.937, 18.823], [2.09, 2.139, 19.002], [3.286, 9.244, 22.76], [9.986, 7.711, 20.406], [4.621, 5.902, 18.5], [3.28, 7.458, 18.859], [8.537, 2.249, 22.76], [0.802, 0.498, 24.522], [7.423, 7.498, 23.051], [1.493, 4.026, 20.827], [3.61, 7.496, 24.575], [10.009, 9.247, 24.159], [5.779, 5.716, 20.349], [8.536, 9.25, 22.773], [3.282, 5.746, 22.759], [8.352, 0.711, 19.062], [0.764, 2.247, 22.567], [1.845, 0.457, 21.042], [7.331, 0.544, 20.942], [0.756, 5.751, 22.57], [3.289, 2.245, 22.766], [6.051, 4.003, 24.523], [5.742, 2.238, 20.505], [3.61, 0.494, 24.579], [5.997, 9.354, 20.468], [9.594, 5.51, 19.279], [4.763, 3.748, 16.835], [3.754, 7.163, 13.183], [7.424, 0.499, 23.056], [2.046, 7.465, 20.893], [8.535, 5.749, 22.769], [6.05, 7.492, 24.518], [8.458, 7.428, 18.886], [7.421, 3.999, 23.05], [2.481, 0.547, 17.864], [4.757, 2.246, 24.155], [4.378, 10.246, 17.591], [6.011, 2.252, 22.572], [4.711, 7.763, 20.225], [0.8, 7.498, 24.532], [6.011, 9.242, 22.565], [2.172, 3.996, 23.05], [2.173, 0.495, 23.052], [3.102, 4.052, 18.383], [5.917, 9.28, 15.818], [8.538, 1.34, 17.065], [7.692, 3.759, 16.818], [2.78, 6.944, 14.989], [7.15, 4.069, 20.889], [7.78, 8.272, 14.902], [0.89, 10.328, 16.916], [2.87, 1.885, 16.535], [6.972, 2.267, 18.958], [1.141, 8.008, 15.987], [0.976, 2.107, 14.563], [7.468, 9.354, 18.992], [8.869, 2.738, 16.481], [10.042, 8.435, 17.9], [4.513, 9.42, 16.291], [0.131, 9.003, 16.56], [6.302, 5.586, 16.819], [4.829, 5.495, 15.105], [9.052, 2.646, 14.939], [4.03, 4.254, 15.569], [9.53, 9.388, 15.602], [3.537, 10.024, 15.228], [7.922, 4.832, 13.189]]}, "structure_after_r2SCAN": {"cell_angstrom": [10.5, 10.5, 30.0], "elements": "Si O O O O O O Si O Si O O Si O Si Si O O O O O O O Si O Si Si Si O Si O O Si O Si O O O Si Si O O O O O O Si Si O O O O O O Si Si O O O O O Si Si O O O O Si O Si O Si Hf O O Hf O O Hf Hf Hf O O Hf O O Hf O O O O O O Hf Hf O O Hf O O O O O O O O Hf O O Hf O O Hf Hf O O Hf O O O O O O Hf O Hf O O O Hf O O O Hf Hf Hf Hf O O O O O Hf Hf Gd O O O Gd O Gd O O O O O O P O P P Gd O O P O O O", "tags": "111010101010111010011001010101100011111010010110000111001101001101000001211112221112221121212212111211121112221221221211222121111212212121212222111111111111111111111111", "positions_angstrom": [[6.729, 4.538, 11.931], [3.187, 9.848, 11.164], [9.337, 7.057, 14.048], [4.388, 4.452, 6.301], [1.724, 8.505, 9.47], [7.135, 4.186, 6.234], [2.237, 1.389, 12.456], [8.097, 5.47, 6.609], [6.424, 3.007, 12.327], [2.338, 1.19, 6.045], [6.332, 1.578, 10.006], [5.652, 2.505, 7.678], [6.149, 7.982, 9.721], [7.268, 6.825, 9.843], [10.054, 2.991, 13.441], [0.326, 8.301, 8.67], [8.738, 8.992, 11.926], [5.387, 7.601, 8.278], [7.51, 8.94, 7.212], [9.013, 0.715, 10.218], [10.277, 4.601, 13.272], [2.685, 3.723, 8.013], [7.8, 0.941, 7.802], [10.441, 1.44, 10.637], [9.202, 10.196, 5.656], [6.199, 1.589, 11.626], [0.176, 9.542, 5.988], [9.187, 5.811, 13.072], [9.549, 5.746, 5.908], [3.308, 0.973, 11.347], [9.535, 6.375, 11.571], [5.148, 8.707, 6.017], [6.307, 1.23, 8.45], [0.181, 9.492, 7.602], [1.729, 9.273, 10.883], [5.424, 5.469, 11.766], [9.669, 8.256, 9.774], [5.172, 7.914, 10.953], [7.327, 5.317, 9.289], [5.132, 10.328, 6.273], [9.269, 3.717, 16.635], [1.743, 5.409, 6.073], [5.978, 4.854, 8.515], [0.792, 2.372, 9.587], [0.517, 6.892, 7.88], [3.285, 1.799, 9.911], [4.941, 6.98, 12.272], [0.481, 6.482, 6.306], [0.49, 7.967, 5.52], [2.345, 2.781, 5.588], [3.814, 0.568, 5.728], [6.999, 9.397, 9.907], [0.877, 8.274, 11.924], [10.02, 2.275, 11.984], [2.765, 4.144, 6.443], [6.256, 7.944, 6.948], [7.594, 4.364, 10.55], [5.971, 7.436, 13.446], [8.501, 5.274, 8.185], [4.748, 1.127, 12.034], [6.557, 0.323, 5.61], [7.849, 10.387, 6.541], [8.036, 10.14, 10.923], [7.228, 0.419, 12.126], [1.267, 0.123, 5.416], [0.771, 0.066, 10.806], [5.297, 0.058, 7.899], [2.272, 2.344, 8.758], [1.971, 1.234, 7.629], [5.749, 4.013, 7.124], [7.004, 6.656, 6.329], [9.85, 7.918, 11.358], [9.165, 2.632, 23.152], [3.805, 7.804, 15.614], [6.3, 6.072, 17.914], [-0.079, 6.301, 19.463], [9.303, 0.634, 19.018], [2.768, 4.381, 23.578], [1.325, 7.88, 22.057], [3.916, 6.129, 23.145], [2.319, 1.454, 14.472], [8.5, 2.934, 19.054], [3.793, 4.257, 19.366], [9.164, 6.132, 23.16], [5.165, 6.13, 21.56], [5.207, 0.879, 23.526], [-0.122, 2.459, 19.516], [3.403, 3.122, 14.009], [8.016, 7.883, 23.587], [3.95, 0.909, 19.113], [8.019, 0.888, 23.586], [1.657, 9.509, 18.352], [8.017, 4.38, 23.582], [3.914, 9.627, 23.15], [-0.008, 9.534, 19.461], [-0.085, 9.625, 21.575], [2.072, 4.946, 15.252], [7.51, 4.351, 18.072], [7.401, 7.584, 16.157], [-0.042, 4.383, 23.525], [6.335, 7.817, 19.844], [1.174, 6.376, 17.876], [1.248, 2.534, 18.12], [2.443, 9.628, 21.763], [9.133, 8.028, 19.581], [3.756, 6.224, 17.718], [2.585, 7.846, 17.608], [7.695, 2.633, 21.763], [-0.041, 0.882, 23.525], [6.581, 7.882, 22.053], [0.681, 4.412, 19.857], [2.767, 7.88, 23.577], [9.166, 9.631, 23.162], [4.904, 6.128, 19.397], [7.694, 9.634, 21.776], [2.439, 6.13, 21.761], [7.551, 1.102, 18.23], [-0.078, 2.631, 21.569], [1.09, 0.846, 20.0], [6.378, 0.902, 19.974], [-0.087, 6.134, 21.573], [2.446, 2.629, 21.768], [5.208, 4.386, 23.525], [4.944, 2.67, 19.534], [2.768, 0.878, 23.581], [5.148, 9.652, 19.416], [8.77, 5.881, 18.379], [4.254, 4.202, 16.197], [3.373, 7.258, 12.542], [6.582, 0.883, 22.058], [1.136, 7.812, 20.04], [7.693, 6.133, 21.772], [5.207, 7.876, 23.521], [7.732, 7.75, 18.103], [6.578, 4.383, 22.053], [2.316, 0.833, 17.775], [3.914, 2.63, 23.157], [3.843, 9.771, 17.001], [5.168, 2.636, 21.575], [3.876, 8.104, 19.25], [-0.042, 7.882, 23.535], [5.168, 9.626, 21.568], [1.33, 4.38, 22.052], [1.331, 0.879, 22.054], [2.307, 4.428, 17.613], [5.61, 9.546, 15.179], [7.929, 1.663, 16.275], [7.059, 4.076, 15.894], [2.074, 7.006, 14.111], [6.335, 4.455, 19.902], [7.658, 8.705, 14.236], [0.852, 10.748, 16.276], [3.036, 1.817, 16.286], [6.178, 2.638, 18.012], [1.178, 8.316, 15.928], [0.602, 2.373, 14.452], [6.73, 9.703, 18.104], [8.254, 3.062, 15.723], [9.702, 9.001, 17.36], [4.182, 9.365, 15.531], [0.057, 9.432, 16.095], [5.756, 6.084, 15.646], [4.158, 5.491, 14.127], [8.59, 2.851, 14.234], [3.487, 4.354, 14.886], [9.595, 9.618, 14.948], [3.169, 10.014, 14.581], [7.698, 5.15, 13.075]]}, "run_times": ["melt and quench of 2 cells with the learned potential PET-MAD, 64 runs (168 atoms): 2,026 to 5,715 s each on 4 vCPUs (AMD EPYC, Intel Xeon).", "r²SCAN relaxation in VASP, 127 runs (168 atoms): 1,042 to 12,945 s each on 16 vCPUs (AMD EPYC, Intel Xeon).", "HSE06 single point in VASP, 4 runs (168 atoms): 2,112 to 3,821 s each on 16 vCPUs (AMD EPYC)."]}